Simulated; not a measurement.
{"formula": "LiThF5", "space_group": "I4_1/a", "property": "band gap", "method": {"name": "HSE06, without phonons or spin–orbit coupling, but for the values that name the coupling", "program": "dft"}, "notes": ["HSE06's band edges were sought on its k-mesh, at points where the ground state's bands lie at or near their edges, and where its own levels pointed to a narrower gap. So a place that symmetry doesn't fix is usually taken from those bands, and is only rough.", "The change that spin–orbit coupling makes to the gap is from HSE06 made self-consistent with it.", "HSE06's band edges weren't searched for again with the coupling, so its gap with that may really be narrower.", "Coordinates of k are in the reciprocal axes of the conventional cell."], "caution": "The crystal's structure or ground state is in some doubt; see the notes after the results.", "values": {"band_gap_eV": 9.36, "gap_type": "direct", "valence_top_at": "near k = (1, 0, 0.33)", "conduction_bottom_at": "near k = (1, 0, 0.33)", "least_direct_gap_eV": 9.36, "band_gap_with_spin_orbit_eV": 9.12, "gap_type_with_spin_orbit": "indirect, but nearly direct", "least_direct_gap_with_spin_orbit_eV": 9.14}, "structure": {"origin_choice": 2, "cell": {"a": 15.12, "c": 6.59}, "sites": [["Li", "16f", 0.0593, 0.1704, 0.274], ["Th", "16f", 0.0605, 0.0564, 0.75], ["F", "16f", 0.0377, 0.0533, 0.3755], ["F", "16f", 0.0498, 0.1731, 0.9822], ["F", "16f", 0.0657, 0.3564, 0.6747], ["F", "16f", 0.0691, 0.4535, 0.9925], ["F", "16f", 0.1572, 0.4524, 0.3846]], "relaxed_in": "r²SCAN", "starting_structure": "a calculated one from the Materials Project"}, "ground_state": {"method": "r²SCAN", "program": "dft", "energy_above_hull_meV_per_atom": 0, "band_gap_eV": 7.38, "band_gap_with_spin_orbit_eV": 7.18, "magnetic_order": "none"}, "notes_on_the_results": {"notes": ["The conduction bands are as low at the zone-boundary point k = (0.5, 0, 0.5), to within 0.01 eV.", "The remaining notes are on the crystal's structure and ground state.", "The ground state's band edges weren't searched for again with spin–orbit coupling, so its gap with that may be too wide."], "on_the_method": {"known_error": "In our tests on 19 halides to which it gave over 6 eV, HSE06 was 2 eV narrower than the measured gap on average."}}, "run_times": {"this_property": ["HSE06 single point with band energies, 2 runs (56 atoms, 3×3×3 k-mesh): 55 s (bands at 1 k-point) and 2.1 min (bands at 6 k-points) on 32 vCPUs (Intel Xeon).", "HSE06+SOC single point with band energies (56 atoms, 3×3×3 k-mesh, bands at 1 k-point): 11 min on 32 vCPUs (Intel Xeon).", "Together these used 7.3 vCPU-hours."]}}